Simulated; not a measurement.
{"formula": "TiO(IO3)2", "space_group": "Cmc2_1", "property": "spin–orbit splittings at the band edges", "method": {"name": "r²SCAN with spin–orbit coupling", "program": "dft", "known_error": "In our tests on 11 semiconductors with no atom heavier than tellurium, r²SCAN's split-off energies were typically 5% under the measured ones (in Carrier and Wei, arXiv:cond-mat/0403409), while its gaps are usually too narrow, and its spin splittings have had only one test against measurement (Sakano et al., arXiv:1205.3005)."}, "notes": ["The bands, and so the gap, were made self-consistent with spin–orbit coupling, with no atom moved.", "Coordinates of k are in the reciprocal axes of the conventional cell.", "The remaining notes are on the crystal's structure and ground state.", "The gap in r²SCAN+rVV10 is typically 20 to 30% too narrow, by our tests."], "structure": {"cell": {"a": 10.173, "b": 8.062, "c": 7.186}, "sites": [["Ti", "4a", 0, 0.0054, 0], ["I", "8b", 0.2416, 0.3062, 0.2344], ["O", "4a", 0, 0.0752, 0.2328], ["O", "8b", 0.1369, 0.1678, 0.5429], ["O", "8b", 0.1378, 0.1701, 0.9266], ["O", "8b", 0.1695, 0.4918, 0.7356]], "relaxed_in": "r²SCAN+rVV10", "starting_structure": "a calculated one from the Materials Project"}, "values": {"r²SCAN_gap_without_the_coupling_eV": 2.84, "r²SCAN_gap_with_the_coupling_eV": 2.78, "valence_top_at": "Γ", "conduction_bottom_at": "zone-boundary point k = (1, 0, 0)", "valence_spin_splitting_meV": 0, "valence_spin_splitting_coefficient_α_eV_Å": "under 0.05", "conduction_spin_splitting_meV": 0, "conduction_spin_splitting_coefficient_α_eV_Å": 0.06}, "ground_state": {"method": "r²SCAN+rVV10", "program": "dft", "energy_above_hull_meV_per_atom": 8, "magnetic_order": "none"}, "notes_on_the_results": {"notes": ["Without the coupling, the conduction edge at the zone-boundary point k = (1, 0, 0) has three levels within 202 meV. With it, the second pair of levels there lies 125 meV higher than the first, and the third 261 meV higher. The closest fit to one threefold level has a split-off energy of 142 meV. That doesn't count as a value, since without the coupling another level lies 675 meV higher, and the coupling here may be strong enough to mingle the two.", "Without the coupling, the valence edge isn't a threefold level that lies clear of the other bands, so it gets no split-off energy.", "Spins at the valence edge: the band's two branches lie within 1 meV of each other. Near Γ they have no splitting that is linear in k, or one with a coefficient under 0.05 eV Å.", "Spins at the conduction edge: the band's two branches lie within 1 meV of each other. Near the zone-boundary point k = (1, 0, 0) they part by 2αk, with a linear coefficient α of 0.06 eV Å along [0 1 0], under 0.05 along [1 0 0], and next to nothing at right angles to both. The spins keep mostly to one axis, along [1 0 0]. Their component along it makes up 96% of their squared length, with each direction of k weighted by its splitting squared. But the spin–orbit field that splits the branches keeps less to one axis than the spins do, since they follow it more fully along some axes than along others. The field's share, which is the largest α² over the sum of α² along α's three principal axes, is 76%, and counts as the overall share. Rashba's pattern makes up 30% of the spins' squared length, with the same weights."]}, "run_times": {"this_property": ["r²SCAN single point, 2 runs (20 atoms): 17 s (36 k-points) and 29 s (144 k-points) on 4 vCPUs (AMD EPYC).", "r²SCAN single point with band energies (20 atoms, 36 k-points, bands at 53 k-points): 14 s on 16 vCPUs (AMD EPYC).", "r²SCAN single point with band energies (20 atoms, 36 k-points, bands at 8 k-points): 16 s on 4 vCPUs (AMD EPYC).", "r²SCAN+SOC single point with band energies (20 atoms, 36 k-points, with a search for the band edges over many further k-points): 65 s on 16 vCPUs (AMD EPYC).", "Together these used 25 vCPU-minutes."]}}